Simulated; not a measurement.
{"formula": "Y4GaSe3", "space_group": "Cmmm", "property": "orbital make-up of the electronic states", "method": {"name": "r²SCAN, with Löwdin's projections of the states", "program": "our DFT code", "known_error": "In our tests on 61 crystals, our DFT code and VASP agreed within 0.05 eV on a centre and 1 point on a share nine times in ten, but another choice of orbitals often changes a share by 10 to 60% of itself, and typically moves a centre by 0.1 eV, or by 0.3 for an early metal's d and 0.7 for a metal's p."}, "notes": ["Our DFT code projects the states on free atoms' orbitals, made orthogonal by Löwdin's method, and our own script averages over energy, so counts and shares are approximate.", "A shell's centre is the mean energy of the middle 80% of its filled states, over all its element's atoms, and its marks are the means around their 10% and 90% points. Its count includes its share of the bonds, so a formally empty shell has one too.", "Energies are from the Fermi level, and states are counted down to −17 eV. A shell may have gaps between its marks, so its centre is a mean and needn't be a level. Weight in a distant band can pull a mark far out, and the centre too.", "Densities of states are of both spins, and are converged to about 5%, except beside narrow peaks and in dips. Those at the Fermi level are averaged over about 0.1 eV, so beside a steep edge they take in its tail.", "The rest of the states lies in shells that aren't named, such as most elements' outer s, or in no orbital, as between the atoms. Most metals' empty p shells aren't projected on, so their neighbours' counts and shares take in part of that weight.", "The d shell of Y is wide enough to take in part of the neighbours' states, so its weight in the filled states and at the Fermi level can be too high.", "These states are calculated without spin–orbit coupling, which would split Se 4p."], "caution": "The crystal's structure or ground state is in some doubt; see the notes after the results.", "structure": {"cell": {"a": 8.304, "b": 11.665, "c": 4.065}, "sites": [["Y", "4g", 0.2587, 0, 0], ["Y", "4j", 0, 0.2582, 0.5], ["Ga", "2c", 0.5, 0, 0.5], ["Se", "2d", 0, 0, 0.5], ["Se", "4e", 0.25, 0.25, 0]], "relaxed_in": "r²SCAN", "starting_structure": "a calculated one from the Alexandria database"}, "values": {"filled_shells": {"Y 4d": {"electrons_per_atom": 2.0, "centre_eV": null, "lower_mark_eV": null, "upper_mark_eV": -0.5}, "Ga 4s": {"electrons_per_atom": 1.2, "centre_eV": -6.17, "lower_mark_eV": -6.9, "upper_mark_eV": -4.7}, "Ga 4p": {"electrons_per_atom": 2.6, "centre_eV": -1.29, "lower_mark_eV": -3.4, "upper_mark_eV": -0.6}, "Se 4p": {"electrons_per_atom": 4.6, "centre_eV": -4.8, "lower_mark_eV": -5.9, "upper_mark_eV": -4.0}}, "states_at_the_fermi_level_per_eV_per_atom": 0.36, "mean_states_per_eV_per_atom_in_ranges_from_the_fermi_level": {"−1.5 to 0 eV": 0.48, "−0.3 to 0 eV": 0.3, "0 to 0.3 eV": 0.37, "0 to 1.5 eV": 0.49}, "shares_at_the_fermi_level_percent": {"Y 4d": 74, "Ga 4p": 14, "Se 4p": 7, "the rest": 5}, "states_at_the_fermi_level_per_eV_per_atom_of_its_element": {"Y 4d": 0.54, "Ga 4s": 0.003, "Ga 4p": 0.41, "Se 4p": 0.064}}, "ground_state": {"method": "r²SCAN", "program": "our DFT code", "energy_above_hull_meV_per_atom": 16, "magnetic_order": "none"}, "notes_on_the_results": {"notes": ["Part of Y 4d lies far down, among the s bands, which pull its lower mark down to −9.1 eV, and can pull its centre too, which comes out at −3.18 eV, so neither is given as a value.", "Within 1.5 eV of the Fermi level the density of states, per eV and atom and averaged over about 0.1 eV, is highest (0.83) at −1.05 eV. It stays above half of that from −1.63 to −0.83 eV, which reaches beyond those 1.5 eV. Within 1.5 eV of the Fermi level it is lowest (0.20) at −0.40 eV.", "The remaining notes are on the crystal's structure and ground state.", "Another structure of this formula, one from Alexandria in space group Pm-3m, lies 12 meV per atom below the crystal."]}, "run_times": {"this_property": ["Our DFT code, r²SCAN single point with density of states (8 atoms, 324 k-points, 1,600-point k-mesh for the density of states): 22 s on 16 vCPUs (AMD EPYC)."]}}